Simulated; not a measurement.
{"formula": "DyPdBi", "space_group": "F-43m", "property": "Bader charges", "method": {"name": "r²SCAN, with Bader's analysis of the density", "program": "our DFT code", "known_error": "In our tests on ten compounds of lanthanides with 4f in the core, our DFT code's charge on the lanthanide was 0.03 to 0.08 e higher than VASP's, and no other element's differed by more."}, "notes": ["A Bader charge is not an oxidation state: in a salt it's usually smaller, and in an alloy it also counts how the atoms share the space.", "Our own script averages the atoms' charges, and gives any maximum of the density on a bond between two like atoms of a non-metal or metalloid to those atoms.", "The values leave out spin–orbit coupling.", "The remaining notes are on the crystal's structure and ground state.", "Dy is calculated as trivalent, with its 4f electrons held in the core, so their moment and levels are left out. Its PAW file is pslibrary's, regenerated with an added f projector that was set by agreement with VASP.", "Without spin–orbit coupling, the gap in r²SCAN of a compound of Pb, Bi or Po can be far wider than the real one, as it is in PbTe and Bi₂Te₃.", "The ground state's values with spin–orbit coupling are our DFT code's without it, plus the changes that VASP finds in r²SCAN, since our DFT code can't add it with our PAW files that hold 4f electrons in the core."], "structure": {"cell": {"a": 6.668}, "sites": [["Dy", "4a", 0, 0, 0], ["Pd", "4c", 0.25, 0.25, 0.25], ["Bi", "4b", 0.5, 0.5, 0.5]], "relaxed_in": "r²SCAN", "starting_structure": "a calculated one from the Materials Project"}, "values": {"mean_charges_e": {"Dy": 1.62, "Pd": -1.05, "Bi": -0.57}, "mean_basin_volumes_Å3": {"Dy": 17.8, "Pd": 23.4, "Bi": 32.9}}, "ground_state": {"method": "r²SCAN", "program": "our DFT code", "energy_above_hull_meV_per_atom": 0, "magnetic_order_without_4f_moments": "none"}, "run_times": {"this_property": ["Our DFT code, r²SCAN single point with Bader charges (3 atoms, 14×14×14 k-mesh): 12 s on 4 vCPUs (AMD EPYC)."]}}